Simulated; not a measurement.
{"formula": "Zr5RuCu4", "space_group": "P4/mmm", "property": "Mössbauer parameters", "of": {"nucleus": "99Ru"}, "method": {"name": "r²SCAN", "program": "dft", "known_error": "In our tests its isomer shifts missed 11 measured ones by 0.06 mm/s on average, of a range of 1.9."}, "notes": ["The parameters are for atoms at rest. Velocities are for the γ ray of 89.4 keV. The coupling is eQVzz, for the excited level's tabulated quadrupole moment Q of +231 mb (Stone, IAEA, INDC(NDS)-0833, 2021).", "The hyperfine field rests on the calculated magnetic order, leaves out its orbital and dipolar parts, which can be as large, and isn't given as a value. In our tests on two oxides, with parallel spins, it was 0.9 and 2.9 times the measured one.", "The isomer shift is against Ru metal, from the density at the nucleus by a straight line that is fitted to the measured shifts of 11 sites. Four of those are complex ions, which we calculated in salts of our own choice. We haven't compared this nucleus's calculated couplings with measured ones.", "The gradients are those of the magnetic state, whose order, uneven filling of the orbitals or slight distortion can give a site a gradient or an asymmetry that the structure's symmetry forbids.", "The remaining notes are on the crystal's structure and ground state.", "r²SCAN can give a metal moments that are too large, or that the real one lacks, and can choose the wrong order."], "caution": "The crystal's structure or ground state is in some doubt; see the notes after the results.", "structure": {"cell": {"a": 3.262, "c": 16.297}, "sites": [["Zr", "1a", 0, 0, 0], ["Zr", "2g", 0, 0, 0.2008], ["Zr", "2g", 0, 0, 0.4002], ["Ru", "1d", 0.5, 0.5, 0.5], ["Cu", "2h", 0.5, 0.5, 0.0984], ["Cu", "2h", 0.5, 0.5, 0.3026]], "relaxed_in": "r²SCAN", "starting_structure": "a calculated one from the Alexandria database"}, "values": {"sites": {"Ru": {"isomer_shift_mm_per_s": 0.01, "quadrupole_coupling_mm_per_s": -0.13, "Vzz_1e21_V_per_m2": -1.68, "asymmetry": 0, "Vzz_axis": "along c", "contact_hyperfine_field_T": null}}}, "ground_state": {"method": "r²SCAN", "program": "dft", "energy_above_hull_meV_per_atom": 46, "magnetic_order": "ferromagnetic", "kind_of_order_is_decided_in_this_method": false}, "notes_on_the_results": {"notes": ["At Ru the calculation gives a contact hyperfine field of +4.8 T, counted as positive along the crystal's net spin moment.", "By Löwdin's projections, Ru's d orbitals hold 7.42 electrons, and dxy + dx²−y² − (dxz + dyz)/2 − dz² is −0.03, with z along the axis of Vzz. These counts move charge from anions to cations, so they compare only between sites with like neighbours, and to about 0.03 electron. A positive imbalance makes Vzz more positive, but uneven p orbitals, which aren't counted, often outweigh it.", "The remaining notes are on the crystal's structure and ground state.", "The magnetic order is undecided, since the lowest states are too close to rank with confidence."]}, "run_times": {"this_property": ["r²SCAN single point with electric field gradients, 2 runs (10 atoms, spin-polarised): 39 s (1,176 k-points) and 79 s (2,352 k-points) on 16 vCPUs (AMD EPYC).", "r²SCAN single point (10 atoms, 484 k-points, spin-polarised): 65 s on 4 vCPUs (AMD EPYC).", "Together these used 36 vCPU-minutes."]}}